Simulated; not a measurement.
{"formula": "CsPbBr3", "space_group": "Pnma", "property": "the elastic constants, and the bulk, shear and Young's moduli", "method": {"name": "small strains, starting from the crystal as relaxed in LAK", "program": "VASP 6.6.1", "run_in": "LAK", "as_run": ["VASP strained the relaxed crystal, in LAK."], "by_quantity": ["bulk modulus: LAK, Hill's mean"], "in_general": "The cell is strained slightly along each independent direction, its atoms are relaxed, and the elastic constants are read from the stresses, in the ground state's own method and magnetic order. The moduli are Hill's means for a dense polycrystal at 0 K. They say how a perfect crystal gives at first, and nothing of when it yields or breaks. Our DFT code, VASP or ABINIT gives the forces and stresses, and our own scripts fit the constants to them. Outside our DFT code they also relax the atoms, and they correct VASP's stress for its cutoff."}, "notes": ["VASP strained the relaxed crystal, in LAK."], "structure": {"cell": {"a": 8.625, "b": 11.884, "c": 8.05}, "sites": [["Cs", "4c", 0.076, 0.25, 0.474], ["Pb", "4a", 0, 0, 0], ["Br", "4c", 0.4877, 0.25, 0.5829], ["Br", "8d", 0.1953, 0.5418, 0.6878]], "relaxed_in": "LAK", "starting_structure": "a measured one from the Crystallography Open Database"}, "values": {"bulk_modulus_in_GPa": 19, "shear_modulus_in_GPa": 7, "Young's_modulus_in_GPa": 18}, "notes_on_the_results": {"notes": ["Elastic constants in GPa (atoms relaxed under strains of about 1%, x along a and y in the plane of a and b): C₁₁ = 32.3, C₁₂ = 14.6, C₁₃ = 17.7, C₂₂ = 37.0, C₂₃ = 15.8, C₃₃ = 18.6, C₄₄ = 5.8, C₅₅ = 10.8, C₆₆ = 7.4.", "A polycrystal, by Hill's mean: bulk modulus 19.3 GPa, shear modulus 6.6 GPa, Young's modulus 17.8 GPa, Poisson's ratio 0.35."]}, "run_times": {"this_calculation": ["The learned potential PET-OMat, finite-difference Hessian to precondition DFT's relaxation, 7 runs (20 atoms): 9 to 10 s each on 4 vCPUs (AMD EPYC), summing to 65 s.", "VASP, LAK relaxation in a fixed cell for the elastic constants, 7 runs (20 atoms, 24 k-points): from 4.9 min (2 steps) to 12 min (3 steps) on 16 vCPUs, summing to 62 min.", "Together these used 17 vCPU-hours."]}}